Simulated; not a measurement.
{"formula": "NiTeF2", "space_group": "R-3m", "property": "band gap", "method": {"name": "HSE06, without phonons or spin–orbit coupling", "program": "dft", "known_error": "In our tests HSE06 left no gap in two magnets that are measured to have one of about 1 eV or more."}, "notes": ["The calculation keeps the crystal's symmetry, so it could miss a gap that needs orbitals or charges to order, or atoms to pair.", "The remaining notes are on the crystal's structure and ground state.", "r²SCAN+U+rVV10 can choose the wrong magnetic order, or give one to a crystal that really has none."], "caution": "The crystal's structure or ground state is in some doubt; see the notes after the results.", "structure": {"cell": {"a": 3.098, "c": 26.896}, "sites": [["Ni", "3a", 0, 0, 0], ["Te", "3b", 0, 0, 0.5], ["F", "6c", 0, 0, 0.3687]], "relaxed_in": "r²SCAN+U+rVV10 (U = 2.4 eV on Ni)", "starting_structure": "a calculated one from the Alexandria database"}, "values": {"band_gap_eV": 0.0, "sizes_of_the_largest_moments_within_atomic_spheres_μB": {"Ni": 1.76}}, "ground_state": {"method": "r²SCAN+U+rVV10", "program": "dft", "energy_above_hull_meV_per_atom": 240, "band_gap_eV": 0.0, "band_gap_with_spin_orbit_eV": 0.0, "magnetic_order": "ferromagnetic", "kind_of_order_is_decided_in_this_method": false}, "notes_on_the_results": {"notes": ["Neither spin has a gap at the Fermi level in HSE06.", "The remaining notes are on the crystal's structure and ground state.", "The magnetic order is undecided, since the lowest states are too close to rank with confidence.", "The crystal comes out as a metal with its U, which suits insulators: a U favours moments, and an order of charges or orbitals that would open a gap can be missed."]}, "run_times": {"this_property": ["HSE06 single point with band energies, 2 runs (4 atoms, 196 k-points, bands at 5 k-points, spin-polarised): 25 s each on 16 vCPUs (AMD EPYC).", "PBEsol+U single point, 2 runs (4 atoms, 49 k-points, spin-polarised): 4 to 6 s each on 4 vCPUs (AMD EPYC).", "PBEsol+U search for the lowest filling of the orbitals (4 atoms, 49 k-points, spin-polarised, light settings): 5 s on 4 vCPUs (AMD EPYC).", "Together these used 14 vCPU-minutes."]}}